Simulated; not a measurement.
{"formula": "Co2IrPd", "space_group": "P4/mmm", "property": "electric field gradients and quadrupole couplings", "method": {"name": "r²SCAN", "program": "our DFT code", "known_error": "These runs use our DFT code's usual PAW data, as the ground state did."}, "notes": ["The gradients are for atoms at rest. Vzz is the tensor's principal value of largest size. A coupling is the size of eQVzz/h, for the isotope's tabulated quadrupole moment Q (Stone, IAEA, INDC(NDS)-0833, 2021).", "Spin–orbit coupling is left out, which can move the gradients at and beside Ir. In our tests it moved some heavy elements' by next to nothing, and Bi's in Bi₂Se₃ by over half.", "The gradients are those of the magnetic state, whose order, uneven filling of the orbitals or slight distortion can give a site a gradient or an asymmetry that the structure's symmetry forbids. Where it makes a site's atoms differ, the largest is given. An NQR line leaves out the hyperfine field of that order, which would split it.", "The remaining notes are on the crystal's structure and ground state.", "r²SCAN puts the magnetic metals Cr, Fe and Co too low in energy beside many of their compounds, so one that has been made can seem unstable, most of all where that element is among its competing phases.", "The magnetic orders were compared without spin–orbit coupling, which is strong on Ir, and can change which is lowest.", "r²SCAN can give a metal moments that are too large, or that the real one lacks, and can choose the wrong order."], "caution": "Some of these results are doubtful; see the notes after them.", "structure": {"cell": {"a": 2.692, "c": 7.256}, "sites": [["Co", "2g", 0, 0, 0.2447], ["Ir", "1c", 0.5, 0.5, 0], ["Pd", "1d", 0.5, 0.5, 0.5]], "relaxed_in": "r²SCAN", "starting_structure": "a calculated one from the Alexandria database"}, "values": {"sites": {"Co": {"Vzz_1e21_V_per_m2": 3.26, "asymmetry": 0.0, "isotope": "59Co", "quadrupole_coupling_size_MHz": 33.1, "highest_NQR_line_MHz": 7.1}, "Ir": {"Vzz_1e21_V_per_m2": 2.44, "asymmetry": 0.0, "Vzz_axis": "along c", "isotope": "191Ir", "quadrupole_coupling_size_MHz": 48.1, "highest_NQR_line_MHz": 24.0}, "Pd": {"Vzz_1e21_V_per_m2": 3.0, "asymmetry": 0.0, "isotope": "105Pd", "quadrupole_coupling_size_MHz": 47.9, "highest_NQR_line_MHz": 14.4}}}, "ground_state": {"method": "r²SCAN", "program": "our DFT code", "energy_above_hull_meV_per_atom": 64, "magnetic_order": "ferromagnetic"}, "notes_on_the_results": {"notes": ["By Löwdin's projections in our DFT code, Ir's d orbitals hold 8.07 electrons, and dxy + dx²−y² − (dxz + dyz)/2 − dz² is −0.14, with z along the axis of Vzz. These counts move charge from anions to cations, so they compare only between sites with like neighbours, and to about 0.03 electron. A positive imbalance makes Vzz more positive, but uneven p orbitals, which aren't counted, often outweigh it.", "The gradient at Pd is what is left of large parts that cancel. In our repeats of gradients over 0.3 × 10²¹ V/m² that passed our other checks, our DFT code's and VASP's sizes differed by over a quarter at 3 of 36 sites of Pd.", "The gradient at Ir is less sure than the known error says.", "At Co and Pd, a coarser mesh of k-points may change the gradient by up to a quarter, or by 0.04 × 10²¹ V/m² where it is small."]}, "run_times": {"this_property": ["Our DFT code, r²SCAN single point with electric field gradients (4 atoms, 18,502 k-points, spin-polarised): 54 s on 16 vCPUs (Intel Xeon).", "Our DFT code, r²SCAN single point with electric field gradients on a coarser k-mesh as a check (4 atoms, 7,200 k-points, spin-polarised): 1.9 min on 4 vCPUs (Intel Xeon).", "Our DFT code, r²SCAN single point (4 atoms, 3,888 k-points, spin-polarised): 56 s on 4 vCPUs (AMD EPYC).", "Together these used 26 vCPU-minutes."]}}